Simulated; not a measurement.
{"formula": "Zn2InAsO6", "space_group": "C2/c", "property": "Seebeck coefficient against doping and temperature", "of": {"carriers": "holes"}, "method": {"name": "Boltzmann equation at a constant relaxation time, on HSE06's bands with spin–orbit coupling, as our own script fitted them to its levels and r²SCAN's", "program": "The DFT code and BoltzTraP2 26.3.1", "known_error": "In our only tests with gaps over 1 eV in r²SCAN, on three oxides and TiCoSb, whose gaps reach 2.2 eV, it fell short of all 14 measured coefficients, typically by a third."}, "notes": ["BoltzTraP2 interpolated the bands from 178 k-points that symmetry leaves distinct, and misses further points near the edges by about 4 meV.", "Each mass is that of one parabolic band with as many holes and the same conductivity or Seebeck coefficient.", "The values without an axis are for grains of all orientations side by side. In so low a symmetry the axes are the conductivity's principal ones, which are found anew at each doping and temperature.", "While one sign of carrier conducts, the coefficient depends on how the relaxation time changes with energy, and not on its length. The second set of values has scattering in proportion to the density of states, which in doped crystals missed measurements by more, nearly always falling short, and sometimes had the wrong sign.", "Doping only moves the Fermi level in the static crystal's bands, which is crude at 10²¹ per cm³. Phonon drag and polarons are left out, and whether the crystal can be so doped or so heated isn't calculated.", "The remaining notes are on the crystal's structure and ground state.", "The gap of an oxide of Zn, Cd, In or tetravalent Sn in r²SCAN is often half the real one."], "caution": "Some of these results are doubtful; see the notes after them.", "values": {"net_doping_per_cm3": [1e+18, 1e+19, 1e+20, 1e+21], "seebeck_coefficient_microvolt_per_K": {"300 K": [653, 457, 280, 164], "600 K": [824, 625, 429, 243], "900 K": [880, 682, 484, 289]}, "seebeck_coefficient_with_scattering_by_density_of_states_microvolt_per_K": {"300 K": [526, 329, 140, -11], "600 K": [680, 481, 284, 101], "900 K": [760, 562, 365, 175]}, "seebeck_coefficient_by_axis_microvolt_per_K": {"best conducting": {"300 K": [638, 442, 264, 150], "600 K": [811, 613, 416, 233], "900 K": [872, 673, 476, 282]}, "second": {"300 K": [636, 440, 263, 151], "600 K": [820, 622, 426, 244], "900 K": [886, 688, 490, 297]}, "third": {"300 K": [730, 534, 353, 204], "600 K": [848, 650, 452, 258], "900 K": [887, 688, 490, 292]}}, "conductivity_over_relaxation_time_1e18_per_ohm_m_s": {"300 K": [0.011, 0.11, 0.99, 6.5], "600 K": [0.0049, 0.049, 0.49, 4.4], "900 K": [0.0036, 0.036, 0.35, 3.4]}, "conductivity_over_relaxation_time_by_axis_1e18_per_ohm_m_s": {"best conducting": {"300 K": [0.016, 0.16, 1.4, 8.6], "600 K": [0.0064, 0.064, 0.63, 5.5], "900 K": [0.0044, 0.044, 0.44, 4.1]}, "second": {"300 K": [0.011, 0.11, 0.99, 5.9], "600 K": [0.0046, 0.046, 0.45, 3.9], "900 K": [0.0033, 0.033, 0.33, 3.1]}, "third": {"300 K": [0.0057, 0.057, 0.55, 5.0], "600 K": [0.0038, 0.038, 0.38, 3.6], "900 K": [0.0029, 0.029, 0.29, 2.8]}}, "fermi_level_below_the_valence_band_top_eV": {"300 K": [-0.12, -0.06, 0.0, 0.07], "600 K": [-0.35, -0.24, -0.12, 0.01], "900 K": [-0.61, -0.43, -0.25, -0.07]}, "conductivity_mass_in_electron_masses": {"300 K": [2.5, 2.6, 2.8, 4.3], "600 K": [5.7, 5.7, 5.8, 6.5], "900 K": [7.9, 7.9, 8.0, 8.4]}, "seebeck_mass_in_electron_masses": {"300 K": [3.4, 3.5, 4.0, 7.0], "600 K": [6.4, 6.4, 6.5, 6.9], "900 K": [6.7, 6.7, 6.7, 6.7]}, "highest_power_factor_over_relaxation_time_1e10_W_per_m_K2_s": {"300 K": 18, "600 K": 26, "900 K": 28}, "doping_at_that_power_factor_per_cm3": {"300 K": 1e+21, "600 K": 1e+21, "900 K": 1e+21}, "seebeck_coefficient_at_that_power_factor_microvolt_per_K": {"300 K": 164, "600 K": 243, "900 K": 289}, "gap_of_these_bands_eV": 3.22}, "structure": {"cell": {"a": 9.449, "b": 9.029, "c": 5.34, "beta": 97.03}, "sites": [["Zn", "8f", 0.1768, 0.0937, 0.2956], ["In", "4e", 0, 0.4096, 0.25], ["As", "4e", 0, 0.7735, 0.25], ["O", "8f", 0.1026, 0.2453, 0.0578], ["O", "8f", 0.1126, 0.3956, 0.6337], ["O", "8f", 0.1236, 0.0983, 0.6407]], "relaxed_in": "r²SCAN", "starting_structure": "a calculated one from the Alexandria database"}, "ground_state": {"method": "r²SCAN", "program": "dft", "energy_above_hull_meV_per_atom": 50, "magnetic_order": "none"}, "notes_on_the_results": {"notes": ["The bands are r²SCAN's, corrected by a fit to HSE06's own levels at 39 k-points. Near the edges the fit misses a point that is left out of it by about 7 meV, on average.", "The bands have a gap of 3.22 eV, against a gap of 2.04 eV in r²SCAN with spin–orbit coupling.", "Within 0.3 eV of their top, the valence bands have maxima at the zone-boundary point k = (1, 0, 0) (one valley), at a point near k = (0.87, 0, −0.14) (2 valleys, 0.08 eV lower) and at a point near k = (0.88, 0.02, −0.21) (2 valleys, 0.13 eV lower). Here k is in the reciprocal axes of the conventional cell. Valleys with a barrier of under 15 meV between them count as one.", "The highest power factor is sought among the dopings of 10¹⁷ to 10²¹ per cm³ that give the coefficient the carriers' own sign, and leave the Fermi level within 0.5 eV of the gap. At 300, 600 and 900 K it is still rising at one of those limits."]}, "run_times": {"this_property": ["r²SCAN+SOC single point with band energies, 6 runs (20 atoms, 48 k-points): from 22 s (bands at 9 k-points) to 64 s (bands at 55 k-points) on 16 vCPUs (Intel Xeon), summing to 4.1 min.", "Gaussian-process model of a hybrid's correction to the bands, 3 runs: 1 to 3 s each on 4 vCPUs, summing to 6 s.", "HSE06+SOC single point with band energies, 3 runs (20 atoms, 16 k-points, light settings): from 1.7 min to 4.4 min (both of those: bands at 9 k-points) on 16 vCPUs, summing to 9.8 min.", "BoltzTraP2, band interpolation and Boltzmann transport (20 atoms, 13 bands, 178 irreducible k-points): 9 s on 4 vCPUs (AMD EPYC).", "BoltzTraP2, band interpolation and search for valleys (20 atoms, 13 bands, 178 irreducible k-points): 4 s on 4 vCPUs (AMD EPYC).", "Together these used 3.7 vCPU-hours."]}}